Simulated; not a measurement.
{"material": "amorphous SiO₂/largely crystalline HfO₂ with an oxide layer of 75% La and 25% Li", "family": "dipole layers between amorphous silica and largely crystalline hafnia", "design": {"dopant": "La", "codopant": "Li", "share": 25}, "added_cations_1e14_per_cm2": {"La": 5.44, "Li": 1.81}, "method": "Learned potentials made this structure. NEP89 quenched the two films, and PET-MAD relaxed them, and then, with every mass set to 25 u, melted the middle of the stack at 5000 K, held it at 3200 K for 4.5 ps, cooled it to 1400 K in 9 ps and then to 100 K, and relaxed it. r²SCAN at 500 eV (PAW, Γ point, dipole correction) then relaxed it for up to 12 steps, towards 0.12 eV/Å. Atoms tagged 0 stayed where the potentials put them, and those tagged 2 moved as one body. The undoped stacks' and crystalline oxides' values were calculated beforehand in the DFT code, with the same PAW files. A threshold shift is the vacuum step of a blank, which is the same stack with a layer of HfO₂, less this stack's.", "check_against_measurements": "This method missed its check: for six elements, differences between mean shifts were 0.32 V off, where 0.25 was allowed and predicting no change gives 0.44. That supports a large change's direction, and not its size. The other quantities are unchecked. No measured shift was compared for Li.", "limits": "There is no silicon channel, gate metal or fixed charge, and the layer was put at the interface by hand. The potentials have no explicit long-range electrostatics. PET-MAD's energies favour large dipoles more than r²SCAN's do, so it probably exaggerates differences between layers. The slab's free faces can set its gap. The melt's height is fixed by an assumed volume for each oxide, which the added thickness mostly repeats.", "note": "This is one small glass. Its step scatters from glass to glass by 0.6 to 1.2 V, depending on the layer, so only the mean of many is a prediction. A state's shares are as the DFT code divides it among the atoms, and another division would give other shares.", "zero_of_the_shifts": "The blank only adds HfO₂ to HfO₂, which should shift nothing, yet its vacuum step lies 0.26 ± 0.05 V from that of the stack with no layer, for an unknown cause. So the zero of these shifts is unsure by about that much, and those from the blank were mostly more negative than the measured ones.", "threshold_shift_of_all_cells_V": {"mean": -0.738, "standard_error": 0.068, "cells": 127, "mean_from_the_stack_with_no_layer": -0.471}, "r2SCAN": {"vacuum_step_hafnia_less_silica_eV": 1.069, "slab_gap_eV": 1.93, "highest_filled_state_shares": {"Si": 0.0, "O": 0.94, "Hf": 0.06, "Li": 0.0, "La": 0.0}, "lowest_empty_state_shares": {"Si": 0.45, "O": 0.54, "Hf": 0.0, "Li": 0.0, "La": 0.01}, "threshold_shift_V": -2.229, "largest_force_left_eV_per_angstrom": 0.229, "dopants": {"La": {"effective_coordination_number": 4.81, "oxygen_bond_angstrom": 2.382, "share_of_its_oxygens_on_Si": 0.62, "share_of_its_oxygens_on_Hf": 0.5}, "Li": {"effective_coordination_number": 3.58, "oxygen_bond_angstrom": 1.944, "share_of_its_oxygens_on_Si": 0.75, "share_of_its_oxygens_on_Hf": 0.25}}, "Si_O_Si_bridges": 40, "oxygens_on_one_Si": 15, "O_O_bonds": 0}, "structure_from_the_learned_potentials": {"cell_angstrom": [10.5, 10.5, 29.0], "elements": "Si Si O O Si O Si O Si Si O O O O O O Si O O Si O O Si O O O O O Si O O O O Si O O Si Si O O Si O Si Si O O Si Si O O O O O O Si O O O O O O O Si O O Si O Si Si O O Si O O O O O O Hf O Hf O O O Hf O O O O O O O Hf O O Hf O O O Hf O Hf Hf Hf Hf O Hf O Hf Hf O Hf O O O O O Hf O O Hf Hf O O Hf Hf O O O O O O O O O Hf Hf O O O Hf O Hf Hf O Li O O O O La O La La O O O La La O Li La", "tags": "010100001110000111011110010011111110011000011100010101100011100111101110222111122111211111221222111121221221211221212112212121111211122211211112111111111111111111", "positions_angstrom": [[4.026, 0.804, 6.009], [0.067, 0.348, 13.178], [7.85, 9.579, 5.162], [5.545, 7.781, 9.083], [6.425, 9.243, 5.92], [7.815, 1.216, 8.376], [9.622, 6.257, 5.838], [5.628, 2.714, 8.656], [4.692, 8.421, 10.34], [3.191, 4.769, 11.65], [2.024, 5.883, 11.32], [0.784, 2.546, 5.318], [5.471, 4.987, 5.369], [0.204, 5.222, 5.137], [9.85, 6.064, 7.456], [4.79, 9.986, 10.515], [7.035, 2.239, 9.413], [5.055, 0.811, 13.934], [6.724, 6.075, 7.43], [6.415, 6.442, 8.941], [7.854, 6.308, 9.734], [3.666, 3.888, 10.264], [8.66, 4.92, 10.137], [9.876, 7.841, 5.491], [8.093, 5.905, 5.328], [6.708, 2.52, 15.31], [2.8, 4.302, 5.257], [1.184, 4.244, 7.33], [5.176, 6.894, 12.982], [6.7, 1.714, 10.881], [1.57, 6.356, 8.834], [2.132, 0.882, 9.823], [8.777, 4.409, 14.187], [4.707, 4.042, 8.973], [5.569, 5.241, 9.593], [3.598, 0.368, 7.542], [8.024, 10.09, 8.286], [1.737, 7.121, 10.258], [5.461, 7.648, 11.547], [4.524, 2.376, 5.852], [1.084, 0.961, 5.621], [5.212, 10.276, 5.536], [9.383, 9.387, 5.732], [9.552, 8.968, 10.975], [8.689, 5.065, 11.749], [4.01, 2.879, 15.309], [1.238, 4.073, 5.718], [2.177, 0.593, 8.331], [4.113, 4.438, 7.51], [3.714, 0.928, 17.469], [6.049, 7.687, 5.522], [3.102, 7.995, 10.23], [2.629, 0.649, 5.14], [8.572, 9.465, 9.715], [9.764, 4.979, 13.072], [6.734, 9.429, 7.522], [9.28, 9.691, 7.338], [1.032, 0.646, 7.208], [6.285, 4.66, 17.436], [10.187, 4.745, 9.639], [0.139, 3.692, 12.513], [10.432, 10.447, 5.039], [4.257, 4.004, 5.952], [7.929, 3.6, 9.586], [4.284, 5.588, 12.503], [5.248, 2.383, 14.509], [10.161, 10.333, 11.697], [0.467, 5.274, 8.35], [1.353, 2.979, 13.366], [6.652, 6.606, 13.504], [5.555, 3.052, 13.035], [6.55, 6.152, 5.835], [5.4, 9.67, 23.149], [7.865, 8.251, 21.806], [2.85, 9.794, 23.262], [9.111, 9.92, 19.457], [1.372, 1.341, 13.04], [0.1, 1.059, 21.229], [9.753, 0.128, 15.924], [10.373, 9.822, 23.305], [9.701, 1.247, 22.952], [6.716, 8.085, 17.618], [0.097, 8.14, 21.211], [8.708, 4.119, 18.117], [9.468, 4.585, 22.819], [2.822, 9.641, 15.627], [3.793, 2.792, 19.488], [6.46, 9.933, 19.576], [0.886, 0.672, 17.221], [0.137, 4.681, 21.181], [2.961, 6.452, 23.19], [7.889, 4.399, 21.635], [4.918, 1.129, 19.134], [0.465, 2.91, 23.099], [8.334, 6.277, 23.28], [6.621, 9.856, 21.579], [9.25, 6.568, 19.063], [2.21, 6.268, 15.724], [5.321, 4.746, 21.207], [2.558, 6.338, 17.732], [5.429, 1.195, 21.343], [5.154, 8.011, 19.082], [4.104, 8.134, 22.7], [1.794, 2.906, 21.573], [7.686, 9.878, 17.913], [2.617, 8.161, 21.286], [1.506, 9.857, 21.656], [10.481, 6.32, 13.551], [4.156, 0.947, 22.953], [10.389, 4.748, 19.076], [4.001, 6.394, 19.315], [9.526, 7.926, 22.857], [0.274, 6.337, 23.161], [5.354, 8.158, 21.122], [2.695, 4.699, 21.345], [8.712, 6.431, 16.234], [5.682, 1.638, 23.961], [4.944, 4.473, 19.15], [3.959, 9.743, 19.314], [8.552, 2.857, 23.661], [6.83, 6.226, 21.762], [7.679, 6.072, 17.834], [7.94, 0.767, 22.231], [0.717, 2.81, 19.43], [4.224, 4.834, 22.854], [10.426, 8.208, 18.997], [6.315, 2.744, 19.102], [3.95, 8.094, 17.371], [1.341, 8.094, 17.607], [3.381, 2.911, 23.023], [1.25, 9.945, 19.497], [4.371, 7.905, 13.94], [9.569, 9.07, 17.21], [5.453, 6.663, 23.136], [2.634, 1.043, 21.431], [1.588, 6.361, 21.592], [7.24, 2.809, 17.352], [7.868, 9.926, 15.659], [5.913, 4.19, 23.641], [3.658, 4.657, 17.604], [2.605, 9.732, 17.711], [8.896, 1.321, 17.513], [10.426, 0.972, 19.038], [6.742, 2.704, 22.721], [0.418, 8.053, 10.544], [0.554, 5.124, 15.638], [1.246, 6.418, 19.513], [8.695, 8.19, 12.051], [9.466, 1.207, 14.03], [1.192, 3.357, 14.885], [4.384, 1.379, 11.632], [2.686, 3.495, 12.528], [5.064, 9.674, 15.572], [7.829, 2.701, 13.085], [6.608, 6.372, 19.648], [0.993, 4.85, 17.492], [0.189, 9.606, 14.267], [2.032, 7.828, 14.373], [2.44, 2.867, 16.922], [6.289, 0.818, 17.451], [7.416, 6.968, 11.688], [8.502, 7.66, 14.494]]}, "structure_after_r2SCAN": {"cell_angstrom": [10.5, 10.5, 29.0], "elements": "Si Si O O Si O Si O Si Si O O O O O O Si O O Si O O Si O O O O O Si O O O O Si O O Si Si O O Si O Si Si O O Si Si O O O O O O Si O O O O O O O Si O O Si O Si Si O O Si O O O O O O Hf O Hf O O O Hf O O O O O O O Hf O O Hf O O O Hf O Hf Hf Hf Hf O Hf O Hf Hf O Hf O O O O O Hf O O Hf Hf O O Hf Hf O O O O O O O O O Hf Hf O O O Hf O Hf Hf O Li O O O O La O La La O O O La La O Li La", "tags": "010100001110000111011110010011111110011000011100010101100011100111101110222111122111211111221222111121221221211221212112212121111211122211211112111111111111111111", "positions_angstrom": [[4.026, 0.804, 6.009], [-0.055, -0.032, 13.21], [7.85, 9.579, 5.162], [5.441, 7.689, 9.04], [6.425, 9.243, 5.92], [7.815, 1.216, 8.376], [9.622, 6.257, 5.838], [5.628, 2.714, 8.656], [4.604, 8.292, 10.327], [2.989, 4.571, 11.57], [1.856, 5.74, 11.285], [0.784, 2.546, 5.318], [5.471, 4.987, 5.369], [0.204, 5.222, 5.137], [9.85, 6.064, 7.456], [4.736, 9.858, 10.404], [7.035, 2.246, 9.38], [5.081, 0.386, 13.518], [6.724, 6.075, 7.43], [6.378, 6.391, 8.947], [7.818, 6.256, 9.722], [3.551, 3.806, 10.163], [8.625, 4.86, 10.091], [9.876, 7.841, 5.491], [8.093, 5.905, 5.328], [6.435, 1.907, 15.248], [2.8, 4.302, 5.257], [1.184, 4.244, 7.33], [4.982, 6.647, 12.91], [6.681, 1.699, 10.829], [1.58, 6.343, 8.804], [2.129, 0.892, 9.819], [8.479, 3.885, 14.027], [4.675, 4.008, 8.971], [5.543, 5.183, 9.61], [3.598, 0.368, 7.542], [8.024, 10.09, 8.286], [1.642, 7.038, 10.275], [5.327, 7.456, 11.509], [4.524, 2.376, 5.852], [1.084, 0.961, 5.621], [5.212, 10.276, 5.536], [9.383, 9.387, 5.732], [9.385, 8.779, 10.974], [8.561, 4.866, 11.686], [3.736, 1.742, 15.238], [1.238, 4.073, 5.718], [2.177, 0.593, 8.331], [4.113, 4.438, 7.51], [3.321, 0.142, 17.4], [6.049, 7.687, 5.522], [2.996, 7.918, 10.292], [2.629, 0.649, 5.14], [8.481, 9.369, 9.688], [9.526, 4.513, 13.007], [6.734, 9.429, 7.522], [9.28, 9.691, 7.338], [1.032, 0.646, 7.208], [5.887, 3.857, 17.338], [10.175, 4.745, 9.628], [-0.106, 3.236, 12.404], [10.432, 10.447, 5.039], [4.257, 4.004, 5.952], [7.938, 3.587, 9.412], [4.099, 5.338, 12.421], [5.037, 1.858, 14.368], [9.942, 10.146, 11.705], [0.467, 5.274, 8.35], [1.175, 2.601, 13.231], [6.436, 6.277, 13.419], [5.275, 2.806, 13.078], [6.55, 6.152, 5.835], [4.904, 8.844, 23.04], [7.369, 7.425, 21.698], [2.354, 8.968, 23.154], [8.699, 9.091, 19.306], [1.251, 0.958, 12.982], [-0.399, 0.255, 21.113], [9.417, -0.495, 15.864], [9.877, 8.996, 23.196], [9.205, 0.422, 22.844], [6.368, 7.293, 17.532], [-0.4, 7.311, 21.093], [8.324, 3.342, 18.02], [8.972, 3.759, 22.711], [2.419, 9.013, 15.586], [3.393, 2.019, 19.32], [6.05, 9.132, 19.451], [0.5, -0.063, 17.163], [-0.365, 3.879, 21.058], [2.465, 5.626, 23.081], [7.393, 3.573, 21.527], [4.523, 0.353, 19.057], [-0.031, 2.084, 22.99], [7.838, 5.451, 23.171], [6.125, 9.03, 21.47], [8.841, 5.776, 18.923], [1.971, 5.603, 15.612], [4.835, 3.929, 21.098], [2.188, 5.58, 17.622], [4.933, 0.369, 21.235], [4.75, 7.239, 18.961], [3.608, 7.308, 22.592], [1.298, 2.08, 21.464], [7.29, 9.09, 17.774], [2.121, 7.335, 21.178], [1.01, 9.031, 21.547], [10.271, 5.781, 13.613], [3.66, 0.122, 22.844], [10.008, 3.972, 18.946], [3.592, 5.602, 19.194], [9.03, 7.1, 22.748], [-0.222, 5.511, 23.052], [4.87, 7.334, 21.008], [2.199, 3.873, 21.237], [8.305, 5.658, 16.137], [5.186, 0.812, 23.852], [4.546, 3.704, 19.033], [3.54, 8.973, 19.262], [8.056, 2.031, 23.552], [6.334, 5.4, 21.654], [7.264, 5.295, 17.724], [7.444, -0.059, 22.123], [0.331, 2.026, 19.323], [3.728, 4.009, 22.746], [10.001, 7.414, 18.858], [5.941, 1.955, 19.068], [3.531, 7.35, 17.31], [0.932, 7.313, 17.478], [2.884, 2.086, 22.915], [0.809, 9.134, 19.396], [4.123, 7.609, 13.852], [9.177, 8.319, 17.019], [4.957, 5.838, 23.028], [2.138, 0.217, 21.323], [1.092, 5.535, 21.483], [6.874, 2.052, 17.332], [7.527, 9.328, 15.532], [5.416, 3.364, 23.532], [3.29, 3.883, 17.442], [2.207, 8.941, 17.666], [8.514, 0.578, 17.478], [10.005, 0.191, 18.969], [6.246, 1.878, 22.613], [0.299, 7.925, 10.531], [0.352, 4.527, 15.516], [0.822, 5.628, 19.393], [8.552, 7.937, 12.006], [9.361, 0.793, 14.124], [1.059, 2.93, 14.755], [4.256, 1.246, 11.466], [2.443, 3.25, 12.353], [4.585, 9.538, 15.438], [7.625, 2.11, 13.091], [6.165, 5.539, 19.53], [0.621, 4.089, 17.353], [0.014, 9.144, 14.175], [1.795, 7.216, 14.309], [2.059, 2.11, 16.857], [5.895, 0.068, 17.352], [7.28, 6.715, 11.709], [8.252, 7.107, 14.577]]}, "run_times": ["melt and quench of 2 cells with the learned potential PET-MAD, 64 runs (162 atoms): 2,010 to 5,324 s each on 4 vCPUs (AMD EPYC, Intel Xeon).", "r²SCAN relaxation, 127 runs (162 atoms): 122 to 1,111 s each on 16 vCPUs (AMD EPYC, Intel Xeon).", "HSE06 single point, 4 runs (162 atoms): 418 to 564 s each on 16 vCPUs (AMD EPYC)."]}